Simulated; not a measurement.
{"formula": "Cr2AlC", "space_group": "P6_3/mmc", "property": "dilute substitutional solute", "of": {"solute": "Si"}, "method": {"name": "r²SCAN supercell, relaxed in a fixed cell and corrected for its strain", "program": "dft", "known_error": "In pure non-magnetic metals, plain r²SCAN missed 22 measured heats of solution by 0.13 eV on average and up to 0.5, 32 changes of volume by 0.6 Å³ and up to 3.8, with transition metals' the worst, and 18 bindings with a vacancy by 0.07 eV and up to 0.2, and all three heats at saturation were 0.3 to 0.7 eV too high; no compound was checked; no magnet was checked in this functional."}, "notes": ["One atom of Si took the place of one of Al or Cr or C in an antiferromagnetic supercell of 96 atoms that repeats every 9.9 Å, and the atoms were relaxed in the fixed cell. Each of three unlike sites was calculated.", "No site between the atoms was calculated. Each relaxation kept its starting symmetry, so a lower form with less would have been missed. Zero-point motion and the entropy of vibrations are left out.", "The remaining notes are on the crystal's structure and ground state.", "r²SCAN can give a metal moments that are too large, or that the real one lacks, and can choose the wrong order."], "caution": "The crystal's structure or ground state is in some doubt; see the notes after the results.", "structure": {"cell": {"a": 2.852, "c": 12.795}, "sites": [["Cr", "4f", "1/3", "2/3", 0.5857], ["Al", "2c", "1/3", "2/3", 0.25], ["C", "2a", 0, 0, 0]], "relaxed_in": "r²SCAN", "starting_structure": "a calculated one from the Materials Project"}, "values": {"replaces": "Al", "heat_of_solution_from_its_element_eV": -0.32, "chemical_potential_of_the_replaced_atom_for_that_heat_from_its_element_eV": -0.51, "heat_of_solution_at_saturation_eV": 0.3, "change_of_volume_Å3_per_solute_atom": -3.2}, "ground_state": {"method": "r²SCAN", "program": "dft", "energy_above_hull_meV_per_atom": 0, "magnetic_order": "antiferromagnetic"}, "notes_on_the_results": {"notes": ["Its heat of solution on Al is −0.32 eV, counted from Si (space group Fd-3m), so dissolving it gives off heat. That is for the growth of the host that favours the solute most, with a chemical potential, counted from the element at 0 K, of −0.51 eV for Al, in equilibrium with elemental Cr and solid Cr₃C₂ from the Materials Project. It would be 2.05 eV on Cr and 3.43 eV on C, in the growth that favours each. So those differences aren't site preferences. In a growth in which the host is poorest in Al, the Si prefers the site of Al to that of Cr by 2.43 eV. In a growth in which the host is poorest in Cr, the Si prefers the site of Al to that of Cr by 2.25 eV. In a growth in which the host is poorest in C, the Si prefers the site of Al to that of Cr by 2.38 eV. At saturation the heat on Al is 0.30 eV, with chemical potentials, counted from the elements at 0 K, of −0.60 eV for Si and −0.50 eV for Al, in equilibrium with elemental C, solid SiC from the Materials Project and solid Cr₃Si from the Materials Project. The higher that is, the less dissolves.", "Relaxing moves the nearest atoms: 6 Cr by 0.05 Å inwards on average; 6 Al by 0.02 Å outwards on average. By the cell's stress and the host's bulk modulus, each atom of Si would shrink the crystal by 3.2 Å³, or 28% of a mean atom's volume. The Si has next to no moment.", "The remaining notes are on the crystal's structure and ground state.", "In its magnetic order, a distortion strains the crystal by up to 0.2% and shifts atoms by up to 0.04 Å, which is averaged out in the structure that is given."]}, "run_times": {"this_property": ["Choice of a supercell: 2 s on 16 vCPUs (Intel Xeon).", "r²SCAN single point, 5 runs (spin-polarised): from 21 s (16 atoms, 864 k-points) to 7.4 min (96 atoms, 144 k-points) on 16 vCPUs (AMD EPYC), summing to 15 min.", "r²SCAN single point (96 atoms, 144 k-points, spin-polarised): 7.7 min on 32 vCPUs (AMD EPYC).", "r²SCAN relaxation in a fixed cell, 6 runs (96 atoms, 16 k-points, spin-polarised): from 2.1 min (6 steps) to 3.1 min (5 steps) on 16 vCPUs (AMD EPYC), summing to 16 min.", "Together these used 12 vCPU-hours.", "Its runs, timed or not, include those on the perfect crystal, but not any shared ones behind its elements' energies and its competing phases."]}}